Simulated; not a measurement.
{"formula": "FeGeIrO6", "space_group": "P-31c", "property": "orbital make-up of the electronic states", "method": {"name": "r²SCAN+U (U = 2.5 eV on Fe), with Löwdin's projections of the states", "program": "our DFT code", "known_error": "In our tests on eleven compounds of Cr to Ni, VASP's U, which acts on other orbitals than our DFT code's, gave the d states 1 to 9 points more of the valence edge, in one made the lowest empty state another band's, and moved the d states' centre up by up to 0.4 eV and the anion's p down by up to 0.6 in the five where those were compared, while another choice of orbitals often changes a share by 10 to 60% of itself."}, "notes": ["Our DFT code projects the states on free atoms' orbitals, made orthogonal by Löwdin's method, and our own script averages over energy, so counts and shares are approximate.", "A shell's centre is the mean energy of the middle 80% of its filled states, over all its element's atoms, and its marks are the means around their 10% and 90% points. Its count includes its share of the bonds, so a formally empty shell has one too.", "What a shell has below the lowest energy that is counted, as in the 2s bands of N, O and F, is left out, so its count can be short.", "Energies are from the Fermi level, and states are counted down to −12 eV, or −17 for Ge 4s. A shell may have gaps between its marks, so its centre is a mean and needn't be a level. Weight in a distant band can pull a mark far out, and the centre too.", "The U lowers the filled states of the shell that it acts on and raises the empty ones, so these figures depend on its size.", "Densities of states are of both spins, and are converged to about 5%, except beside narrow peaks and in dips. Those at the Fermi level are averaged over about 0.1 eV, so beside a steep edge they take in its tail.", "The rest of the states lies in shells that aren't named, such as most elements' outer s, or in no orbital, as between the atoms. Most metals' empty p shells aren't projected on, so their neighbours' counts and shares take in part of that weight.", "These states are calculated without spin–orbit coupling, which would split Ir 5d.", "The remaining notes are on the crystal's structure and ground state.", "The magnetic orders were compared without spin–orbit coupling, which is strong on Ir, and can change which is lowest.", "r²SCAN+U can choose the wrong magnetic order, or give one to a crystal that really has none."], "caution": "The crystal's structure or ground state is in some doubt; see the notes after the results.", "structure": {"cell": {"a": 4.969, "c": 8.597}, "sites": [["Fe", "2b", 0, 0, 0], ["Ge", "2c", "1/3", "2/3", 0.25], ["Ir", "2d", "2/3", "1/3", 0.25], ["O", "12i", 0.0095, 0.3496, 0.131]], "relaxed_in": "r²SCAN+U (U = 2.5 eV on Fe)", "starting_structure": "a calculated one from the Alexandria database"}, "values": {"filled_shells": {"Fe 3d": {"electrons_per_atom": 5.6, "centre_eV": -7.02, "lower_mark_eV": -8.4, "upper_mark_eV": -3.1}, "Ge 4s": {"electrons_per_atom": 0.6, "centre_eV": -8.52, "lower_mark_eV": -9.6, "upper_mark_eV": -3.3}, "Ge 4p": {"electrons_per_atom": 0.9, "centre_eV": -6.22, "lower_mark_eV": -8.1, "upper_mark_eV": -3.3}, "Ir 5d": {"electrons_per_atom": 6.4, "centre_eV": -4.35, "lower_mark_eV": -7.8, "upper_mark_eV": -0.5}, "O 2p": {"electrons_per_atom": 4.9, "centre_eV": -4.29, "lower_mark_eV": -7.7, "upper_mark_eV": -1.6}}, "states_at_the_fermi_level_per_eV_per_atom": 0.17, "mean_states_per_eV_per_atom_in_ranges_from_the_fermi_level": {"−1.5 to 0 eV": 0.32, "−0.3 to 0 eV": 0.21, "0 to 0.3 eV": 0.37, "0 to 1.5 eV": 0.36}, "shares_at_the_fermi_level_percent": {"Ir 5d": 51, "O 2p": 43, "Ge 4s": 1, "Fe 3d": 1, "Ge 4p": 1, "the rest": 2}, "states_at_the_fermi_level_per_eV_per_atom_of_its_element": {"Fe 3d": 0.014, "Ge 4s": 0.021, "Ge 4p": 0.012, "Ir 5d": 0.78, "O 2p": 0.11}}, "ground_state": {"method": "r²SCAN+U", "program": "our DFT code", "energy_above_hull_meV_per_atom": 86, "magnetic_order": "ferrimagnetic"}, "notes_on_the_results": {"notes": ["Within 1.5 eV of the Fermi level the density of states, per eV and atom and averaged over about 0.1 eV, is highest (1.17) at +1.40 eV. Unaveraged, it is under 0.002, as in a gap or a very light band, from about +0.67 to +1.07 eV.", "The remaining notes are on the crystal's structure and ground state.", "The Ir ions lie on a symmetry axis and, by a rough count from the net moment, may have their d level partly filled, and no run started from a Jahn–Teller distortion that alternates from ion to ion. So r²SCAN+U could have missed a gap that needs such a distortion, or an order of the orbitals or charges.", "The electrons with a U may settle in several states, and this is the lowest that a search found in this cell.", "The crystal comes out as a metal with its U, which suits insulators: a U favours moments, and an order of charges or orbitals that would open a gap can be missed.", "Spin–orbit coupling takes the ground state's density of states at the Fermi level from 0.17 to 0.12 per eV per atom."]}, "run_times": {"this_property": ["Our DFT code, r²SCAN+U single point with density of states (18 atoms, 256 k-points, 1,800-point k-mesh for the density of states, spin-polarised): 46 s on 16 vCPUs (AMD EPYC)."]}}